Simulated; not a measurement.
{"formula": "Sr6CrN5", "space_group": "P6_3/mcm", "property": "refractive index and optical absorption", "method": {"name": "r²SCAN by independent particles, moved to HSE06's gap, without excitons, local fields, phonons or spin–orbit coupling", "program": "dft", "known_error": "We have no test on magnets, and in our tests on 54 other crystals with direct gaps over 1.2 eV, it missed the refractive index measured below the gap by 3% on average."}, "notes": ["HSE06 can open a false gap in a magnetic chalcogenide, pnictide or intermetallic compound of V, Cr, Fe, Co or Ni that is really a metal, or make a real gap far too wide: in one of our tests three times the measured one.", "The onsets share the error of HSE06's gap. In our tests on 44 magnetic insulators of 3d metals, HSE06 missed the measured gap, mostly an edge of absorption, by 0.7 eV on average, and was usually too wide.", "The remaining notes are on the crystal's structure and ground state.", "r²SCAN can choose the wrong magnetic order, or give one to a crystal that really has none."], "caution": "Some of these results are doubtful; see the notes after them.", "values": {"refractive_index_at_long_wavelengths": 2.4, "electronic_permittivity": 5.75, "refractive_index_at_589_nm": 2.87, "refractive_index_at_589_nm_by_polarisation": {"across c": 2.29, "along c": 4.03}, "birefringence_at_long_wavelengths": 0.165, "birefringence_at_589_nm": 1.787, "abbe_number": null, "onset_of_direct_absorption_at_1_per_μm_eV": 1.49, "onset_above_band_gap_eV": 0.06, "onset_of_direct_absorption_at_10_per_μm_eV": 2.16, "direct_absorption_at_589_nm_per_μm": 5.9, "efficiency_of_an_ideal_solar_cell_0.5_μm_thick_by_direct_absorption_percent": 30.4}, "structure": {"cell": {"a": 6.619, "c": 13.132}, "sites": [["Sr", "12k", 0.3957, 0, 0.1198], ["Cr", "2a", 0, 0, 0.25], ["N", "4d", "1/3", "2/3", 0], ["N", "6g", 0.7293, 0, 0.25]], "relaxed_in": "r²SCAN", "starting_structure": "a guess, made by putting other elements into a known structure and scaling its cell"}, "ground_state": {"method": "r²SCAN", "program": "dft", "energy_above_hull_meV_per_atom": 92, "magnetic_order": "antiferromagnetic"}, "notes_on_the_results": {"notes": ["Every transition is moved up by 0.95 eV, which makes the least direct gap 1.43 eV, as in HSE06. That is also its band gap.", "The transition across r²SCAN's least direct gap is weak: its Kane energy 2|p|²/m is 0.03 eV, as a mean over polarisations (0.04 across c and 0.00 along c). That is summed over the 2 transitions within about 0.03 eV of the lowest. The first transition at that point whose mean Kane energy is 1 eV or more lies 2.63 eV higher.", "Some polarisation reaches 1 per μm at 1.44 eV, and at 1.75 eV all of them do, a spread of 0.30 eV. By axis, it is first reached at 1.47 eV across c and 1.75 eV along c.", "Up to 8 eV, the mean ε₂, smoothed by 0.1 eV, has peaks of 3.4 at 2.2 eV, 3.1 at 2.9 eV and 5.9 at 5.8 eV.", "Light of 589 nm lies above the direct gap, so the index there is the real part of a complex one, which we haven't tested and which can change fast with the wavelength. The mean index doesn't rise from 656 nm to 486, where it is 2.49 and 2.48, so it has no Abbe number.", "The mean indices, the absorption, its onsets and the efficiency are from n and k averaged over the three principal polarisations, whose permittivities are the eigenvalues of the complex tensor. The electronic permittivity is the mean of those eigenvalues in the static limit, and so needn't be the mean index squared. At 589 nm the three polarisations have indices of 2.24, 2.34 and 4.03, and coefficients 4πk/λ of 1.1, 0.22 and 16 per μm. The calculated state has less symmetry than the space group, so the principal polarisations aren't those that the space group singles out, and this spectrum is that of one domain. A figure across c is from ε averaged over that plane. The onsets that are given for single polarisations are for linear ones, which needn't be these. Where the polarisations differ much, a real film or powder can be far from their mean, depending on its grains' size and orientation.", "Sunlight (AM1.5G) offers 31.7 mA/cm² above the band gap of 1.43 eV, of which a film 500 nm thick on a mirror, with no reflection at its front, absorbs 29.2. With only the radiative loss of a perfect absorber with that gap, a film's efficiency would be 30.4%. That is as uncertain as the absorption near the edge.", "The shift exceeds the gap that it corrects, so the strength of the absorption near the edge is uncertain. Where that absorption is strong, the index is uncertain too, even at long wavelengths. In a magnet one shift for all transitions is crude, and those within an ion's own shell, which colour many such crystals, are missing. Its magnetic order, with its orbitals, has less symmetry than the given structure, and so adds to any difference between polarisations. Domains, or warmth, would average that part out.", "The order of its spins splits polarisations that the given structure makes alike, so the spread of the onsets is unsure, and the birefringence may owe something to that order.", "The remaining notes are on the crystal's structure and ground state.", "In its magnetic order, a distortion strains the crystal by up to 0.6% and shifts atoms by up to 0.09 Å, which is averaged out in the structure that is given.", "Without a U, the gap in r²SCAN of a compound with moments on an open d shell can be several times too narrow."]}, "run_times": {"this_property": ["HSE06 single point with band energies (48 atoms, 8 k-points, bands at 6 k-points, spin-polarised): 3.1 min on 32 vCPUs (Intel Xeon).", "r²SCAN single point with independent-particle optics (48 atoms, 54 k-points, 527 bands, k·p interpolation between the k-points, spin-polarised): 9.6 min on 16 vCPUs (Intel Xeon).", "r²SCAN single point with independent-particle optics (48 atoms, 54 k-points, 1 k-point for the optics, 198 empty bands, spin-polarised): 5.8 min on 16 vCPUs (Intel Xeon).", "Together these used 5.8 vCPU-hours."]}}